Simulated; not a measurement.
{"formula": "C", "crystal": "diamond", "space_group": "Fd-3m", "property": "how much a point defect lowers the lattice thermal conductivity", "of": {"defect": "Bi on C's site", "site": "8a (0.125, 0.125, 0.125)", "charge": 1, "unpaired_electrons": 0, "guest's_distance_from_that_site_in_r²SCAN_Å": 0.0, "masses_amu": {"Bi": 209.0, "C": 12.0}, "1e20_per_cm3_as_percent_of_the_atoms": 0.056}, "series": ["Defects on C's site in diamond, at a charge of +1, as scatterers of heat", "Bi on C's site in diamond, at each charge, as a scatterer of heat", "Bi on C's site in different crystals, at a charge of +1, as a scatterer of heat"], "method": {"programs": "VASP 6.6.1 for the forces, phono3py 4.13 for three-phonon scattering and the Boltzmann equation, FourPhonon 1.3 for four-phonon scattering, and our own scripts for the sum over the three lowest branches, isotope scattering (by Tamura's formula), relaxations, force constants and T-matrix", "steps": ["The defect's spin and starting structure were taken from a separate search of ours in VASP, among several structures. By that search's energies in r²SCAN, set against HSE06's band edges, this is its stable charge for Fermi levels from 0 to 4.38 eV above the valence-band top, in a gap of 5.3 eV.", "It was relaxed in r²SCAN in supercells of 64 and 216 sites, and from r²SCAN's structure in HSE06 and in PBEsol in 64, each at that method's own lattice constants, in a uniform background charge. Since one k-point can distort a defect in the small supercell, r²SCAN relaxed it there with 4 symmetric ones, and the force that one alone then leaves was taken out of the other two methods' relaxations. Its distances and stretching constants are given for the large supercell in r²SCAN, and for the small one in the other two.", "In each of those, force constants were calculated for the guest and its first neighbours, and for any far-moved or spin-bearing atoms and their neighbours, by moves of ±0.02 Å, with symmetry used for equivalent atoms. HSE06 and PBEsol take the change from the small supercell to the large one from r²SCAN. Further out, to about 7 Å, the change in the force constants comes from the defect's strain and the pure crystal's third-order constants.", "Each phonon's rate of scattering is the T-matrix's, which holds to all orders for one defect in an endless crystal (after Mingo and others, 2010). It's averaged over the defect's orientations, multiplied by the concentration, and added to the phonon's other rates. A rate that is given for a frequency is a weighted mean over the phonons within about 12% of it, each scaled to it as the fourth power (or within about 20% and as the square, for the pure crystal's). So near a sharp resonance it can be far from the rate at that very frequency. Mass and bonds interfere, so their separate parts don't add up to the whole. A resonance here is a frequency at which one scattering channel's phase shift rises through an odd multiple of π/2, where that channel scatters as strongly as it can. It may be sharp or very broad, and is counted only if the shift goes on by at least 0.1π before it falls back. The shifts are found with the crystal's spectrum smoothed over about 0.2% of its highest frequency, so a resonance that needs a sharper feature of that spectrum, such as a flat band's edge, isn't counted. In 200 tests on coarser grids of frequencies and wavevectors, 96% gave the same result within 3%. In the others the lowest resonance moved by up to 60%, or was found on only one grid.", "The pure crystal was relaxed in each method, at 0 K and with no thermal expansion. HSE06's was relaxed in r²SCAN with the hybrid's change in the forces and stress added, as found in a supercell of 64 atoms.", "Its harmonic force constants come from moving each atom by ±0.02 Å, in r²SCAN in a supercell of 216 atoms. HSE06's and PBEsol's are those, plus the method's own difference from r²SCAN in 64 atoms. Each supercell has one k-point, away from Γ, and a cutoff of 420 eV.", "Its third- and fourth-order constants were fitted to the forces in small, randomly shaken supercells, in r²SCAN and in PBEsol. HSE06 has no fit of its own. It takes r²SCAN's, with the third order multiplied by 1.06, the ratio of the two methods' cubic forces in one shaken supercell.", "The conductivity is the lattice's alone, with three-phonon, four-phonon and natural isotope scattering, and is a mean over directions unless one is named. Relaxation times were summed over a mesh of 29,791 wavevectors, except in the three lowest branches, which our own script summed over 6,000 distinct ones that crowd towards Γ. There the three- and four-phonon rates are interpolated, with the three-phonon ones near Γ calculated on meshes two and four times as fine. For longer waves than were calculated, both are taken to fall as the square of the frequency. What the full solution of the Boltzmann equation adds to the relaxation times' result was taken from a mesh of 9,261 wavevectors, and the tunnelling between branches was added."], "known_error": "This method missed our pass mark against measurements at 300 K. For 11 impurities that give few free carriers, r²SCAN's added thermal resistivity is typically off by a factor of 1.6, either way, where the mark was 1.5. The worst three are off by 2.5 to 3, and the conductivity itself typically by 22%. Of 21 pairs of their samples that differ clearly, 15 are in the right order. A twelfth impurity gave no result. It's much worse for dopants that give free carriers. For five in Si, 3C-SiC and GaN, the measured added resistivity is typically four times r²SCAN's, and can be far more, probably because the carriers' own scattering is left out. So these values aren't those of a crystal with that many free carriers. The change in the force constants is cut off beyond the nearest atoms, in every method alike. Against r²SCAN's own forces for a frozen sound wave, on ten dopants, that put the bonds' part of the scattering off by about 10% in the middle of the acoustic band, and by a typical factor of 1.5 (2.7 at worst) at the lowest frequencies tested, either way. Against published calculations of 12 defects, r²SCAN's added resistivity is within 40% for nine. For three shallow dopants it's about two to four times smaller than theirs, which we haven't explained."}, "results": {"r²SCAN": {"mean_conductivity_at_300_K_without_free_carriers_W_per_m_K": {"pure": 2250, "1e17 per cm³": 2210, "1e18 per cm³": 2040, "1e19 per cm³": 1350, "1e20 per cm³": 400, "1e21 per cm³": 77.7}, "defects_per_cm3_that_lower_it_by": {"a tenth": 1.1e+18, "half": 1.6e+19}, "with_1e20_defects_per_cm3": {"fall_at_300_K_percent": 82, "added_thermal_resistivity_at_300_K_m_K_per_kW": 2.1, "conductivity_at_300_K_with_part_of_the_scattering_W_per_m_K": {"the change of mass alone": 484, "the change of the bonds alone": 768}, "other_conductivities_W_per_m_K": {"at 200 K": {"pure": 4770, "with_defects": 413}, "at 400 K": {"pure": 1540, "with_defects": 404}, "at 600 K": {"pure": 964, "with_defects": 378}, "with boundaries that limit free paths to 20 nm, at 300 K": {"pure": 77.9, "with_defects": 61.5}, "with boundaries that limit free paths to 100 nm, at 300 K": {"pure": 314, "with_defects": 162}, "with boundaries that limit free paths to 1000 nm, at 300 K": {"pure": 1220, "with_defects": 286}}, "below_which_half_of_the_heat_is_carried_by_relaxation_times_at_300_K": {"frequency_THz": {"pure": 14}, "free_path_nm": {"pure": 500}}, "mean_scattering_rates_of_phonons_at_300_K_per_ns": {"4 THz": {"by_the_defects": 98, "by_their_mass_alone": 44, "by_their_bonds_alone": 0.26, "in_the_pure_crystal": 4.3}, "6 THz": {"by_the_defects": 320, "by_their_mass_alone": 1500, "by_their_bonds_alone": 1.4, "in_the_pure_crystal": 8.7}, "8 THz": {"by_the_defects": 80, "by_their_mass_alone": 180, "by_their_bonds_alone": 5.0, "in_the_pure_crystal": 13}, "12 THz": {"by_the_defects": 64, "by_their_mass_alone": 70, "by_their_bonds_alone": 46, "in_the_pure_crystal": 19}, "16 THz": {"by_the_defects": 110, "by_their_mass_alone": 53, "by_their_bonds_alone": 190, "in_the_pure_crystal": 21}, "24 THz": {"by_the_defects": 120, "by_their_mass_alone": 76, "by_their_bonds_alone": 110, "in_the_pure_crystal": 40}}}, "lowest_resonance": {"frequency_THz": 5.0}, "the_guest's_neighbours": [{"to": "4 C", "distance_Å": 1.93, "stretching_constant_eV_per_Å2": 32.9}], "C's_neighbours_in_the_pure_crystal": [{"to": "4 C", "distance_Å": 1.54, "stretching_constant_eV_per_Å2": 13.8}], "principal_stiffnesses_against_moving_that_atom_alone_eV_per_Å2": {"Bi": [57.1, 57.1, 57.1], "C in the pure crystal": [46.2, 46.2, 46.2]}}, "HSE06": {"mean_conductivity_at_300_K_without_free_carriers_W_per_m_K": {"pure": 2510, "1e17 per cm³": 2460, "1e18 per cm³": 2250, "1e19 per cm³": 1480, "1e20 per cm³": 434, "1e21 per cm³": 83.7}, "defects_per_cm3_that_lower_it_by": {"a tenth": 9.3e+17, "half": 1.5e+19}, "with_1e20_defects_per_cm3": {"fall_at_300_K_percent": 83, "added_thermal_resistivity_at_300_K_m_K_per_kW": 1.9, "conductivity_at_300_K_with_part_of_the_scattering_W_per_m_K": {"the change of mass alone": 507, "the change of the bonds alone": 897}, "other_conductivities_W_per_m_K": {"at 200 K": {"pure": 5440, "with_defects": 445}, "at 400 K": {"pure": 1700, "with_defects": 441}, "at 600 K": {"pure": 1060, "with_defects": 416}, "with boundaries that limit free paths to 20 nm, at 300 K": {"pure": 79.3, "with_defects": 63.4}, "with boundaries that limit free paths to 100 nm, at 300 K": {"pure": 323, "with_defects": 170}, "with boundaries that limit free paths to 1000 nm, at 300 K": {"pure": 1300, "with_defects": 305}}, "below_which_half_of_the_heat_is_carried_by_relaxation_times_at_300_K": {"frequency_THz": {"pure": 14}, "free_path_nm": {"pure": 580}}, "mean_scattering_rates_of_phonons_at_300_K_per_ns": {"4 THz": {"by_the_defects": 81, "by_their_mass_alone": 39, "by_their_bonds_alone": 0.22, "in_the_pure_crystal": 3.3}, "6 THz": {"by_the_defects": 400, "by_their_mass_alone": 1600, "by_their_bonds_alone": 1.2, "in_the_pure_crystal": 6.9}, "8 THz": {"by_the_defects": 84, "by_their_mass_alone": 200, "by_their_bonds_alone": 4.2, "in_the_pure_crystal": 11}, "12 THz": {"by_the_defects": 61, "by_their_mass_alone": 73, "by_their_bonds_alone": 38, "in_the_pure_crystal": 17}, "16 THz": {"by_the_defects": 100, "by_their_mass_alone": 54, "by_their_bonds_alone": 180, "in_the_pure_crystal": 19}, "24 THz": {"by_the_defects": 110, "by_their_mass_alone": 75, "by_their_bonds_alone": 100, "in_the_pure_crystal": 38}}}, "lowest_resonance": {"frequency_THz": 5.1}, "the_guest's_neighbours": [{"to": "4 C", "distance_Å": 1.91, "stretching_constant_eV_per_Å2": 35.4}], "C's_neighbours_in_the_pure_crystal": [{"to": "4 C", "distance_Å": 1.53, "stretching_constant_eV_per_Å2": 15.6}], "principal_stiffnesses_against_moving_that_atom_alone_eV_per_Å2": {"Bi": [59.2, 59.2, 59.2], "C in the pure crystal": [48.9, 48.9, 48.9]}}, "PBEsol": {"mean_conductivity_at_300_K_without_free_carriers_W_per_m_K": {"pure": 2220, "1e17 per cm³": 2180, "1e18 per cm³": 2010, "1e19 per cm³": 1350, "1e20 per cm³": 410, "1e21 per cm³": 79.0}, "defects_per_cm3_that_lower_it_by": {"a tenth": 1.1e+18, "half": 1.7e+19}, "with_1e20_defects_per_cm3": {"fall_at_300_K_percent": 82, "added_thermal_resistivity_at_300_K_m_K_per_kW": 2.0, "conductivity_at_300_K_with_part_of_the_scattering_W_per_m_K": {"the change of mass alone": 483, "the change of the bonds alone": 790}, "other_conductivities_W_per_m_K": {"at 200 K": {"pure": 4770, "with_defects": 423}, "at 400 K": {"pure": 1510, "with_defects": 412}, "at 600 K": {"pure": 934, "with_defects": 382}, "with boundaries that limit free paths to 20 nm, at 300 K": {"pure": 79.5, "with_defects": 63.3}, "with boundaries that limit free paths to 100 nm, at 300 K": {"pure": 319, "with_defects": 168}, "with boundaries that limit free paths to 1000 nm, at 300 K": {"pure": 1210, "with_defects": 296}}, "below_which_half_of_the_heat_is_carried_by_relaxation_times_at_300_K": {"frequency_THz": {"pure": 14}, "free_path_nm": {"pure": 490}}, "mean_scattering_rates_of_phonons_at_300_K_per_ns": {"4 THz": {"by_the_defects": 130, "by_their_mass_alone": 50, "by_their_bonds_alone": 0.26, "in_the_pure_crystal": 4.1}, "6 THz": {"by_the_defects": 250, "by_their_mass_alone": 1300, "by_their_bonds_alone": 1.4, "in_the_pure_crystal": 8.2}, "8 THz": {"by_the_defects": 73, "by_their_mass_alone": 160, "by_their_bonds_alone": 5.2, "in_the_pure_crystal": 13}, "12 THz": {"by_the_defects": 62, "by_their_mass_alone": 67, "by_their_bonds_alone": 52, "in_the_pure_crystal": 19}, "16 THz": {"by_the_defects": 110, "by_their_mass_alone": 53, "by_their_bonds_alone": 180, "in_the_pure_crystal": 22}, "24 THz": {"by_the_defects": 110, "by_their_mass_alone": 80, "by_their_bonds_alone": 95, "in_the_pure_crystal": 42}}}, "lowest_resonance": {"frequency_THz": 4.9}, "the_guest's_neighbours": [{"to": "4 C", "distance_Å": 1.92, "stretching_constant_eV_per_Å2": 33.2}], "C's_neighbours_in_the_pure_crystal": [{"to": "4 C", "distance_Å": 1.54, "stretching_constant_eV_per_Å2": 14.2}], "principal_stiffnesses_against_moving_that_atom_alone_eV_per_Å2": {"Bi": [55.3, 55.3, 55.3], "C in the pure crystal": [45.1, 45.1, 45.1]}}}, "agreement": "At 300 K, 1e20 of these defects per cm³ lower the mean conductivity by 82% in r²SCAN, 83% in HSE06 and 82% in PBEsol. So the methods agree closely on the added resistivity, whose largest value is 1.08 times the smallest. Beside that of the C that it replaces, the guest's mean stiffness is 23% higher in r²SCAN, 21% higher in HSE06 and 23% higher in PBEsol. In every method the change of mass alone scatters more than that of the bonds. The lowest resonance is at 5.0 THz in r²SCAN, 5.1 THz in HSE06 and 4.9 THz in PBEsol.", "structure": {"host": {"cell_in_Å": {"r²SCAN": {"a": 3.561}, "HSE06": {"a": 3.543}, "PBEsol": {"a": 3.555}}, "sites_in_r²SCAN": [["C", "8a", 0.125, 0.125, 0.125]], "origin_choice": 2, "starting_structure": "a measured one from the Crystallography Open Database"}, "the_guest's_place_in_r²SCAN_as_fractions_of_the_cell": [0.125, 0.125, 0.125], "nearby_atoms_in_r²SCAN_in_Å_from_the_guest_with_x_along_a_and_y_in_the_plane_of_a_and_b": [["Bi", 0.0, 0.0, 0.0], ["C", 1.12, -1.12, 1.11], ["C", 1.12, 1.11, -1.12], ["C", -1.11, 1.11, 1.11], ["C", -1.11, -1.12, -1.12], ["C", -0.03, 1.85, 1.85], ["C", -0.02, -1.85, -1.85], ["C", -1.85, -1.85, -0.03], ["C", -1.85, 0.03, 1.85], ["C", 1.85, 1.85, -0.03], ["C", 1.85, 0.02, -1.85], ["C", 0.03, 1.85, -1.85], ["C", -1.85, -0.03, -1.85], ["C", -1.85, 1.85, 0.03], ["C", 0.03, -1.85, 1.85], ["C", 1.85, -1.85, 0.02], ["C", 1.85, -0.03, 1.85]]}, "notes": {"on all the methods": ["These values are for this defect alone, spread at random, with no clusters or precipitates. The higher concentrations may be far more than the crystal can dissolve.", "A charged defect comes with free carriers or with other defects that balance its charge, and their own scattering is left out, as is any heat that carriers conduct. For a shallow dopant, the free carriers can scatter more than the dopant does.", "Spin–orbit coupling is left out.", "In r²SCAN, the added resistivity at 1e20 per cm³ changes by 1% without the finest mesh of wavevectors, by relaxation times.", "In the small supercell, one k-point leaves a force of up to 0.30 eV/Å in r²SCAN on the structure that was relaxed with several. So the defect feels its periodic images strongly there, and the other methods' differences from r²SCAN are less sure.", "The pure crystal's own force constants and scattering rates were calculated once beforehand, in 65 core-hours, which the runs below leave out.", "VASP prints its BRMIX warning once in a charged cell's first, rough run, since that starts from neutral atoms' density. That one is harmless."]}, "run_times": ["r²SCAN relaxation in VASP (64 atoms): 142 s on 32 vCPUs (AMD EPYC).", "r²SCAN relaxation in VASP, 2 runs (64 to 216 atoms): 24 to 1,053 s each on 16 vCPUs (AMD EPYC).", "r²SCAN force constants in VASP, 3 runs (64 to 216 atoms): 285 to 1,215 s each on 16 vCPUs (AMD EPYC, Intel Xeon).", "the change in the force constants, and the supercell's stability, 4 runs: 2 s each on 4 vCPUs (AMD EPYC, Intel Xeon).", "the T-matrix, and the Boltzmann equation in phono3py, 3 runs: 270 to 485 s each on 16 vCPUs (AMD EPYC).", "the scattering's phase shifts, for any resonances, 3 runs: 89 to 102 s each on 16 vCPUs (AMD EPYC, Intel Xeon).", "HSE06 relaxation in VASP (64 atoms): 109 s on 16 vCPUs (AMD EPYC).", "HSE06 force constants in VASP (64 atoms): 822 s on 16 vCPUs (AMD EPYC).", "PBEsol relaxation in VASP (64 atoms): 28 s on 16 vCPUs (Intel Xeon).", "PBEsol force constants in VASP (64 atoms): 266 s on 16 vCPUs (AMD EPYC)."]}